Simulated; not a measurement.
{"formula": "Na2ZnGeO4", "space_group": "Pc", "property": "piezoelectric response", "method": {"name": "r²SCAN, from the Berry phases and stresses of strained cells, the Born charges and the vibrations at Γ, at 0 K", "program": "dft", "known_error": "In our tests of r²SCAN on three crystals like wurtzite, d₃₃ was 2 to 20% from the measured one, and a soft crystal's coefficients, or those whose electrons' and atoms' parts largely cancel, can be much further off."}, "notes": ["The coefficients are the independent ones of one domain, in Voigt's notation, with x along a and y in the plane of a and b. e is for a held strain, and d for a free crystal. Both change sign in the inverted crystal.", "The remaining notes are on the crystal's structure and ground state.", "The gap in r²SCAN is typically 20 to 30% too narrow, by our tests."], "values": {"largest_longitudinal_e_C_per_m2": 0.95, "largest_longitudinal_d_pC_per_N": 16.9, "largest_shear_d_pC_per_N": 26.0, "size_of_hydrostatic_d_pC_per_N": 3.9, "largest_longitudinal_g_mV_m_per_N": 206, "largest_thickness_coupling_k2_percent": 12.3, "largest_shear_thickness_coupling_k2_percent": 22.8, "largest_clamped_film_e31f_C_per_m2": 1.13, "largest_harvesting_figure_GPa": 19.0, "e_C_per_m2": {"e11": 0.95, "e12": -0.32, "e13": -0.54, "e15": 0.02, "e24": -0.03, "e26": -0.32, "e31": 0.04, "e32": -0.02, "e33": -0.02, "e35": -0.31}, "d_pC_per_N": {"d11": 16.9, "d12": 1.5, "d13": -14.5, "d15": 1.4, "d24": -1.1, "d26": -14.9, "d31": 0.4, "d32": -0.5, "d33": 0.0, "d35": -7.4}, "elastic_constants_GPa": {"C11": 111, "C12": 40.6, "C13": 67.7, "C22": 111, "C23": 80.7, "C33": 125, "C44": 42.4, "C55": 42.2, "C66": 21.9, "C15": -0.8, "C25": -1.3, "C35": 1.4, "C46": -0.9}}, "structure": {"cell": {"a": 5.314, "b": 5.573, "c": 8.9, "beta": 126.57}, "sites": [["Na", "2a", 0, 0.1793, 0], ["Na", "2a", 0.2526, 0.3197, 0.7552], ["Zn", "2a", 0.5157, 0.1864, 0.5054], ["Ge", "2a", 0.7675, 0.3157, 0.2527], ["O", "2a", 0.1222, 0.2939, 0.2784], ["O", "2a", 0.4788, 0.1544, 0.0501], ["O", "2a", 0.658, 0.3795, 0.7268], ["O", "2a", 0.8331, 0.206, 0.4584]], "relaxed_in": "r²SCAN", "starting_structure": "a measured one from the Crystallography Open Database"}, "ground_state": {"method": "r²SCAN", "program": "dft", "energy_above_hull_meV_per_atom": 0, "magnetic_order": "none"}, "notes_on_the_results": {"notes": ["The longitudinal e is largest in size along a, at +0.95 C/m². Of that, −0.31 comes from the electrons with the atoms held, and +1.26 from the atoms' shifts.", "A plate's most nearly longitudinal thickness vibration has a coupling k² of up to 12.3%, with the plate's normal along (x, y, z) = (1.00, 0.00, 0.02). Along it, the static permittivity with the cell held is 6.6, and the stiffness against stretching is 111 GPa. A shear thickness vibration's k² is up to 22.8%, with the normal along (x, y, z) = (0.82, 0.00, 0.58). Its motion is along (x, y, z) = (−0.63, 0.00, 0.77), with an e of 0.66 C/m² in size and a stiffness at zero field of 26.9 GPa. The static permittivity along that normal is 6.2.", "In a film that its substrate holds in the plane, the transverse coefficient e₃₁,f, which is the charge on its faces for a stretch in the plane, is up to 1.13 C/m² in size, with the film's normal along a. With that normal, e₃₁,f is −1.13 C/m² for a stretch along (x, y, z) = (0.00, 0.00, 1.00), against −0.67 for one across that. Of the −1.13, +0.40 comes from the electrons with the atoms held, and −1.53 from the atoms' shifts. The harvesting figure e₃₁,f²/ε is up to 19.0 GPa, with the normal along a, where the film's relative permittivity is 7.5.", "In size, the largest longitudinal d is 16.9 pC/N, along a. The largest voltage coefficient g of a plate with electrodes on its faces, which is d over the free crystal's permittivity, both along its normal, is 206 mV m/N, along a. The largest shear coefficient of any cut is 26.0 pC/N in size, with the field along (x, y, z) = (−0.84, 0.00, 0.54), and the shear in a plane that contains the field. The hydrostatic coefficient, which is the polarisation that an equal pressure on all sides gives, is 3.9 pC/N in size."]}, "run_times": {"this_property": ["r²SCAN DFPT Γ-point phonons, permittivity and Born charges with their ground state (16 atoms, 48 k-points, further k-points of its own for the field's response): 1.8 min on 4 vCPUs (AMD EPYC 9R45).", "r²SCAN single point with Berry-phase polarisation, 7 runs (16 atoms, 100 k-points): 37 to 83 s each on 4 vCPUs, summing to 6.7 min.", "r²SCAN single point with Berry-phase polarisation, 2 runs (16 atoms, 100 k-points): 30 to 35 s each on 16 vCPUs (AMD EPYC).", "Together these used 51 vCPU-minutes."]}}